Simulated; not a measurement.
{"formula": "In2SnSe", "space_group": "I-42d", "property": "Seebeck coefficient against doping and temperature", "of": {"carriers": "holes"}, "method": {"name": "Boltzmann equation at a constant relaxation time, on r²SCAN's bands with spin–orbit coupling and without rVV10", "program": "The DFT code and BoltzTraP2 26.3.1", "known_error": "In our tests on six undoped semimetals at 300 K, it had the wrong sign in four, and missed the measured coefficients by 9 to 177 μV/K. In later tests with the DFT code on ScAs and WSi₂, whose bands overlap by over 1 eV, it had the right signs, and missed their small coefficients by up to 7 μV/K. In our tests on 18 doped crystals with gaps under 1 eV in r²SCAN, it missed 76 measured coefficients by 24 μV/K in the median, and nine in ten by under 100."}, "notes": ["BoltzTraP2 interpolated the bands from 220 k-points that symmetry leaves distinct, and misses further points near the edges by about 3 meV.", "The undoped values hang on the gap, and the coefficient above all on the assumption that electrons and holes have the same relaxation time.", "Each mass is that of one parabolic band with as many holes and the same conductivity or Seebeck coefficient. Those are of the holes alone, and count the undoped crystal's own among them.", "The values without an axis are for grains of all orientations side by side.", "While one sign of carrier conducts, the coefficient depends on how the relaxation time changes with energy, and not on its length. The second set of values has scattering in proportion to the density of states, which in doped crystals missed measurements by more, nearly always falling short, and sometimes had the wrong sign.", "Doping only moves the Fermi level in the static crystal's bands, which is crude at 10²¹ per cm³. Phonon drag and polarons are left out, and whether the crystal can be so doped or so heated isn't calculated."], "caution": "Some of these results are doubtful; see the notes after them.", "structure": {"cell": {"a": 6.34, "c": 12.959}, "sites": [["In", "8d", 0.2526, 0.25, 0.125], ["Sn", "4a", 0, 0, 0], ["Se", "4b", 0, 0, 0.5]], "relaxed_in": "r²SCAN+rVV10", "starting_structure": "a calculated one from the Alexandria database"}, "values": {"net_doping_per_cm3": [1e+18, 1e+19, 1e+20, 1e+21], "seebeck_coefficient_microvolt_per_K": {"300 K": [-36, 141, 126, 68], "600 K": [-56, 16, 205, 118], "900 K": [-63, -34, 186, 152]}, "seebeck_coefficient_with_scattering_by_density_of_states_microvolt_per_K": {"300 K": [-63, -136, -151, 17], "600 K": [-31, -58, -161, -63], "900 K": [-22, -33, -100, -172]}, "seebeck_coefficient_by_axis_microvolt_per_K": {"a": {"300 K": [-30, 164, 124, 65], "600 K": [-59, 20, 205, 115], "900 K": [-67, -37, 187, 150]}, "c": {"300 K": [-43, 108, 129, 72], "600 K": [-52, 9, 205, 123], "900 K": [-56, -28, 184, 154]}}, "conductivity_over_relaxation_time_1e18_per_ohm_m_s": {"300 K": [0.6, 0.66, 3.5, 23], "600 K": [1.6, 1.4, 3.1, 22], "900 K": [3.1, 2.7, 3.3, 20]}, "conductivity_over_relaxation_time_by_axis_1e18_per_ohm_m_s": {"a": {"300 K": [0.47, 0.58, 3.4, 21], "600 K": [1.4, 1.2, 2.8, 19], "900 K": [2.8, 2.4, 2.9, 18]}, "c": {"300 K": [0.85, 0.83, 3.8, 28], "600 K": [2.1, 1.7, 3.6, 26], "900 K": [3.7, 3.2, 3.9, 25]}}, "undoped_seebeck_coefficient_microvolt_per_K": {"300 K": -58, "600 K": -62, "900 K": -65}, "undoped_seebeck_coefficient_with_scattering_by_density_of_states_microvolt_per_K": {"300 K": -47, "600 K": -28, "900 K": -21}, "undoped_seebeck_coefficient_by_axis_microvolt_per_K": {"a": {"300 K": -59, "600 K": -65, "900 K": -70}, "c": {"300 K": -56, "600 K": -57, "900 K": -59}}, "undoped_conductivity_over_relaxation_time_1e18_per_ohm_m_s": {"300 K": 0.69, "600 K": 1.7, "900 K": 3.1}, "undoped_conductivity_over_relaxation_time_by_axis_1e18_per_ohm_m_s": {"a": {"300 K": 0.54, "600 K": 1.5, "900 K": 2.8}, "c": {"300 K": 0.98, "600 K": 2.2, "900 K": 3.7}}, "undoped_carriers_of_each_sign_per_cm3": {"300 K": 9.6e+17, "600 K": 3.7e+18, "900 K": 9.2e+18}, "fermi_level_below_the_valence_band_top_eV": {"300 K": [-0.06, -0.01, 0.07, 0.22], "600 K": [-0.15, -0.1, 0.02, 0.2], "900 K": [-0.24, -0.2, -0.05, 0.17]}, "conductivity_mass_in_electron_masses": {"300 K": [0.6, 0.62, 0.81, 1.2], "600 K": [0.9, 0.91, 0.99, 1.3], "900 K": [1.1, 1.1, 1.2, 1.4]}, "seebeck_mass_in_electron_masses": {"300 K": [0.85, 0.87, 1.1, 2.3], "600 K": [1.3, 1.3, 1.5, 2.2], "900 K": [1.7, 1.7, 1.8, 2.1]}, "highest_power_factor_over_relaxation_time_1e10_W_per_m_K2_s": {"300 K": 11, "600 K": 30, "900 K": 46}, "doping_at_that_power_factor_per_cm3": {"300 K": 1e+21, "600 K": 1e+21, "900 K": 1e+21}, "seebeck_coefficient_at_that_power_factor_microvolt_per_K": {"300 K": 68, "600 K": 118, "900 K": 152}, "with_a_coefficient_of_at_least_100_microvolt_per_K": {"highest_power_factor_over_relaxation_time_1e10_W_per_m_K2_s": {"300 K": 6.1}, "doping_at_that_power_factor_per_cm3": {"300 K": 2e+20}, "seebeck_coefficient_at_that_power_factor_microvolt_per_K": {"300 K": 101}}, "gap_of_these_bands_eV": 0.0}, "ground_state": {"method": "r²SCAN+rVV10", "program": "dft", "energy_above_hull_meV_per_atom": 54, "magnetic_order": "none"}, "notes_on_the_results": {"notes": ["The undoped crystal's own electrons and holes change the coefficient by 10 μV/K or more up to 10¹⁹ per cm³ at 300 K, up to 10²⁰ at 600 K and up to 10²⁰ at 900 K, and the second set's often at heavier doping and lower temperature too. Those values, of which some even have their sign reversed, hang on the gap, and on giving electrons and holes the same relaxation time. r²SCAN can close a real gap.", "The bands have next to no gap or overlap, against a gap or overlap of under 0.05 eV without spin–orbit coupling. A narrow gap or an overlap can change much with the method, and these results with it.", "Within 0.3 eV of their top, the valence bands have maxima at a point near k = (0.06, 0, 0) (4 valleys, in one spin–orbit branch). Here k is in the reciprocal axes of the conventional cell. Valleys with a barrier of under 15 meV between them count as one. Where the coupling parts the spins, a valley that is named for a point may lie beside it.", "If the real crystal has a gap, even HSE06 may leave it too narrow or closed, since the structure was relaxed without one, which can move the bonds that set it.", "The highest power factor is sought among the dopings of 10¹⁷ to 10²¹ per cm³ that give the coefficient the carriers' own sign, and leave the Fermi level within 0.5 eV of the gap. At 300, 600 and 900 K it is still rising at one of those limits. At 300 K its coefficient is under 100 μV/K in size, so the carriers' own conduction of heat would leave a poor thermoelectric.", "The remaining notes are on the crystal's structure and ground state.", "The ground state's bands, in r²SCAN+rVV10, touch or overlap only slightly, and that functional can close a real gap."]}, "run_times": {"this_property": ["r²SCAN single point, 2 runs (8 atoms): 5 s (32 k-points) and 19 s (392 k-points) on 4 vCPUs (AMD EPYC).", "r²SCAN single point with band energies, 2 runs (8 atoms, 200 k-points): 9 s (bands at 100 k-points) and 24 s (bands at 280 k-points) on 16 vCPUs (AMD EPYC).", "r²SCAN single point with band energies, 2 runs (8 atoms, 200 k-points, bands at 12 k-points): 10 to 29 s each on 4 vCPUs.", "r²SCAN+SOC single point with band energies, 4 runs (8 atoms, 200 k-points): from 20 s (bands at 20 k-points) to 43 s (bands at 112 k-points) on 16 vCPUs (AMD EPYC), summing to 2.0 min.", "BoltzTraP2, band interpolation and Boltzmann transport (8 atoms, 12 bands, 220 irreducible k-points): 8 s on 4 vCPUs (AMD EPYC).", "BoltzTraP2, band interpolation and search for valleys (8 atoms, 12 bands, 220 irreducible k-points): 8 s on 4 vCPUs (AMD EPYC).", "Together these used 47 vCPU-minutes."]}}